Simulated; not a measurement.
{"film": "amorphous Ga₂O₃", "defect": "an oxygen vacancy", "series": "Oxygen vacancies in amorphous Ga₂O₃, from site to site", "method": "Plane-wave PAW DFT in our DFT code, at the one k-point (¼, ¼, ¼) and at the film's own fixed lattice. r²SCAN found the structures, with the middle of a smooth cutoff at 330 eV in the searches and then at 540 eV. HSE06, DD-PBE0 and HISS are single points at those structures, at 510 eV. DD-PBE0 has 1/ε∞ = 0.307 of exact exchange, by the film's calculated ε∞, and HISS is a double range-separated hybrid. An even number of electrons was relaxed without spin, and then tested for a lower magnetic state in r²SCAN, but in the hybrids only at saddles with a narrow gap. \"HSE06, relaxed\" is no single point, but has each structure converged again in HSE06. At each charge DFT relaxed starting structures about the site, and for a full shell that stayed there a learned potential proposed more. The lowest form at the site was taken, which needn't be the lowest in the cell. Where hops were searched, it then settled, step by step, into any lower minimum that it reaches with its electrons kept, either over less than 0.2 eV or, if that minimum is no hop away, by a way no higher than its lowest hop. Values are for the settled form unless they say otherwise. A vacancy lies at that O site of the perfect film which is left over when all O are matched to those by the least movement, so it can move while trapped electrons stay on some of the same metals. An ionised one often settles at another site, and its main level then includes that move. Annealing, which wasn't done, would let an ionised one find lower sites and the glass close up further about it, and so raise its levels. A formation energy has the Fermi level at the conduction edge, counts O from ½O₂ and H from ½H₂ at rest, and has Kumagai and Oba's correction for a charge's images. A level (q/q′) is the Fermi level at which those charges tie. Levels are counted from the same method's conduction edge in the perfect cell, with its atoms at rest, so a negative one is in the gap and a positive one in the band. That edge is at Γ, from a 2×2×2 mesh. Electrons that spread over more than a quarter of the atoms are the band's, and give no value. Atoms' shares and charges, lengths and harmonic wavenumbers are r²SCAN's. A free energy adds the ideal gas and three modes for each atom that comes or goes, and no other change in the film's vibrations or edges. To see whether the glass itself had relaxed, each full shell's form was undone, with any missing O put back in the best of up to 25 holes. A form one hop away wasn't, and may include such a gain. It's the end of one of the lowest few hops, and others may end lower. In, Ga and Zn count as bonded to O within 2.65, 2.35 and 2.5 Å, and to H within 2.45, 2.2 and 2.25. A bond to O is broken or made if it passes that by 0.15 Å on both sides. Coordinates are in Å from the O, the vacant site, the H or the middle of two H.", "film's_making": "The film is modelled by 8 cubic, periodic and stoichiometric cells of 180 atoms, with no surface and no hydrogen of their own. A learned potential cooled each from a melt, at 10 K/ps from 1,900 to 700 K, at no pressure. r²SCAN relaxed the cells to zero pressure, though a cube keeps a shear stress of about 1 GPa, and aged them: it put a vacancy (neutral, and +2) or a proton at each O, or a hydride beside each metal atom, relaxed, undid that and relaxed again, and kept any form that was over 0.04 eV lower with no O–O or metal–metal bond. A wider search can still find lower ones. A sputtered or ALD film isn't made so, and its structure may differ.", "known_errors": "At 34 sites r²SCAN's search was repeated with twice the effort and another seed. Of their 60 forms, 49 kept their energy within 0.05 eV. Seven came out lower, by up to 0.4 eV (about 30% of r²SCAN's gap), and four higher, by up to 0.75. Forms in five compositions were relaxed again in cells eight times as large, in r²SCAN at the lower cutoff and with no new search. Some bare vacancies then gave their electrons to the band, and fell by 0.4 to 1.5 eV (30% of r²SCAN's gap or more), so the small cell can hold forms that a film wouldn't. They were all three neutral ones whose filled level lay within 0.3 eV of the conduction edge, three of 13 from there to 0.7, and seven of nine at +1 within 0.6, but none of 13 deeper forms. With electrons kept at the defect, 39 levels moved by 0.05 eV (root mean square; 4% of that gap), and 81 formation energies by 0.06, but 20 others, in which more than five atoms move over 0.5 Å, by 0.18 (15%). At the same structures, 16 r²SCAN levels differed in VASP by 0.04 eV, and 40 formation energies by 0.07 (root mean squares; 3 and 5% of the gap). From each method's conduction edge, 29 levels lay on average 0.57 eV higher in r²SCAN than in the RPA with G₀W₀'s edge, and 0.40 higher in HSE06 (19 and 14% of G₀W₀'s gap). DD-PBE0's and HISS's differed from the RPA's by 2 and 5% of it (root mean squares), though their gaps are 17% wider. Where the ionised vacancy barely stays at its site, how far it settles depends on the search. ", "lab_check": "We found no measured thermodynamic level or formation energy of this defect in an amorphous film, so those and their trends with composition are unchecked. In crystalline ZnO, each method makes the vacancy deep, with no stable +1 charge, as is observed. Its filled level's depth there was 32% (1.0 eV) less than its absorption peak's energy in HSE06, which misses our bar of 0.8 eV, and 9 to 11% less in DD-PBE0 and HISS. With no bar set, 53 neutral vacancies' filled levels in amorphous InGaZnO₄ were compared with the mean optical depths of states in two sorts of transistor, which were put down to vacancies only by comparison with DFT. On average HSE06's were 17 and 31% too shallow, DD-PBE0's 36 and 13% too deep, and HISS's within 15%. HSE06's gap of amorphous InGaZnO₄ is 21% under measured ones, and DD-PBE0's and HISS's are 8 to 9% over.", "cell": {"atoms": "Ga72 O108", "side_Å": 12.95, "film's_density_g/cm³": 5.26}, "site": "cell 1, site 108 (Ga3), an O that was chosen at random, apart from its cell's others", "that_O_in_the_perfect_film": {"its_metals_(and_how_many_O_each_has)": "Ga at 1.81 Å (5 O), Ga at 1.89 Å (5 O), Ga at 1.90 Å (4 O)", "Bader_charge_e": -1.32, "electron's_potential_energy_over_the_mean_at_O_eV": -0.1, "atoms_within_3.5_Å_xyz": "O 0.00 0.00 0.00; Ga 0.19 -0.83 1.60; Ga -1.57 0.21 -1.03; Ga 1.12 0.94 -1.22; O -0.42 1.12 -2.23; O 1.93 0.60 1.67; O -1.77 -1.32 1.77; O -2.68 0.88 0.37; O 1.10 2.61 -0.41; O -1.87 -1.64 -1.51; O 1.99 -0.33 -2.20; O 0.86 -2.75 -1.10; Ga 1.51 2.38 1.37; O 0.95 -2.56 1.66; O -0.10 -0.13 3.31; Ga -2.70 0.25 2.13"}, "cell's_gap_eV": {"r²SCAN": 2.5, "HSE06": 3.66, "DD-PBE0": 4.97, "HISS": 4.72, "HSE06, relaxed": 3.69}, "calculated_static_permittivity_in_the_correction": 11.1, "charges": [{"charge": "+2", "starting_structures": "24, of which 3 went to another place or bonding", "has_settled_at_another_O_site": {"its_metals_(and_how_many_O_each_has)": "Ga at 1.85 Å (4 O), Ga at 1.85 Å (4 O), Ga at 2.25 Å (5 O)", "Bader_charge_e": -1.32, "electron's_potential_energy_over_the_mean_at_O_eV": 0.22}, "from_the_chosen_site_Å": 2.62, "film's_change": {"furthest_move": "O by 2.49 Å", "move_over_0.5_Å": "3 O and 3 Ga", "bonds_broken": "4 Ga–O", "bonds_made": "6 Ga–O"}, "atoms_within_3.5_Å_xyz": "O -1.85 -0.62 -1.52; O -1.83 -0.81 1.50; O 1.81 -1.80 0.44; Ga -2.01 -1.71 -0.08; Ga 2.38 -0.33 1.37; O 1.12 2.53 -0.03; O -1.35 2.19 1.25; Ga -0.78 0.39 -2.75; Ga -0.66 2.87 -0.44; O 1.63 0.92 2.48; O -0.92 2.10 -2.10; Ga -2.27 0.92 2.17; O 3.28 0.70 0.17; O -1.07 -3.30 -0.01", "formation_energy_eV": {"r²SCAN": 3.65, "HSE06": 3.84, "DD-PBE0": 4.88, "HISS": 4.74, "HSE06, relaxed": 3.89}, "of_which_the_images'_correction_in_r²SCAN_eV": 0.38, "formation_energy_at_the_chosen_site,_before_it_settles_eV": {"r²SCAN": 6.23, "HSE06": 6.64, "DD-PBE0": 7.87, "HISS": 7.94, "HSE06, relaxed": 6.68}}, {"charge": "+1", "starting_structures": "4", "trapped_electrons": {"of_the_highest_filled_level": "Ga with 4 O has 33% (and gains 0.50 e), Ga with 4 O has 12% (and gains 0.17 e)", "closest_of_those_metals": "Ga–Ga at 3.29 Å, against 3.34 in the perfect film"}, "film's_change": {"furthest_move": "Ga by 0.70 Å", "move_over_0.5_Å": "1 Ga", "bonds_made": "1 Ga–O"}, "trapped_electrons'_Kohn–Sham_level_eV": {"r²SCAN": -1.59, "HSE06": -2.21, "DD-PBE0": -3.34, "HISS": -2.84, "HSE06, relaxed": -2.2}, "formation_energy_eV": {"r²SCAN": 5.4, "HSE06": 5.59, "DD-PBE0": 6.29, "HISS": 6.54, "HSE06, relaxed": 5.61}, "of_which_the_images'_correction_in_r²SCAN_eV": 0.14}, {"charge": "0", "starting_structures": "34", "trapped_electrons": {"of_the_highest_filled_level": "Ga with 3 O has 19% (and gains 0.64 e), Ga with 4 O has 18% (and gains 0.61 e)", "closest_of_those_metals": "Ga–Ga at 2.46 Å, against 3.34 in the perfect film"}, "film's_change": {"furthest_move": "Ga by 0.81 Å", "move_over_0.5_Å": "3 Ga", "bonds_broken": "1 Ga–O", "bonds_made": "2 Ga–O"}, "atoms_within_3.5_Å_xyz": "Ga -1.05 -0.04 -0.46; Ga 0.32 -0.68 1.48; O -0.40 0.99 -1.97; O 1.93 0.62 1.54; Ga 1.38 1.36 -1.72; O -2.54 0.81 0.40; O -1.70 -1.59 -1.42; O 1.08 2.68 -0.44; O -1.86 -1.40 1.91; O 0.90 -2.71 -1.10; O 2.04 -0.25 -2.34; Ga 1.49 2.42 1.33; O 0.99 -2.49 1.65; O -0.04 -0.10 3.26; Ga -2.68 0.19 2.20", "trapped_electrons'_Kohn–Sham_level_eV": {"r²SCAN": -2.25, "HSE06": -3.06, "DD-PBE0": -4.23, "HISS": -3.8, "HSE06, relaxed": -3.06}, "formation_energy_eV": {"r²SCAN": 3.72, "HSE06": 3.59, "DD-PBE0": 3.74, "HISS": 4.07, "HSE06, relaxed": 3.58}}], "level_(+2/0)_from_the_conduction_edge_eV": {"r²SCAN": 0.03, "HSE06": -0.12, "DD-PBE0": -0.57, "HISS": -0.33, "HSE06, relaxed": -0.15}, "stable_charge_at_the_conduction_edge,_before_any_hop": {"r²SCAN": "+2", "HSE06": "0", "DD-PBE0": "0", "HISS": "0", "HSE06, relaxed": "0"}, "those_methods_agree_on_it": false, "levels_with_every_charge_at_the_chosen_site_eV": {"(+2/0)": {"r²SCAN": -1.25, "HSE06": -1.53, "DD-PBE0": -2.07, "HISS": -1.93, "HSE06, relaxed": -1.55}, "(+2/+1)": {"r²SCAN": -0.82, "HSE06": -1.05, "DD-PBE0": -1.58, "HISS": -1.4, "HSE06, relaxed": -1.07}, "(+1/0)": {"r²SCAN": -1.68, "HSE06": -2.0, "DD-PBE0": -2.55, "HISS": -2.47, "HSE06, relaxed": -2.03}}, "correlation_energy_U_there,_the_second_electron's_level_less_the_first's_eV": {"r²SCAN": -0.86, "HSE06": -0.95, "DD-PBE0": -0.97, "HISS": -1.07, "HSE06, relaxed": -0.96}, "notes": ["At charge +2, it settled further once its search was pooled with another in this cell.", "At charge +2, the film doesn't go back once the defect is undone, but in r²SCAN stays 0.76 eV over where it began."], "note_on_the_runs": "A run of rough relaxations has up to four, with the time of all and the steps of the longest.", "run_times": ["rough r²SCAN relaxations of a search, in our DFT code, 22 runs (179 to 180 atoms): 8 to 29 s each on one H200.", "relaxations with a learned potential, and not DFT, 2 runs (179 atoms): 7 s each on one shared H100.", "rough r²SCAN relaxations of a search, in our DFT code, 6 runs (180 atoms): 398 to 661 s each on 8 vCPUs (AMD EPYC).", "rough r²SCAN relaxations of a search, in our DFT code, 8 runs (179 to 180 atoms): 227 to 1,122 s each on 4 vCPUs (AMD EPYC 9755, Intel Xeon).", "r²SCAN relaxation and single point, in our DFT code, 2 runs (179 to 180 atoms): 269 to 341 s each on 8 vCPUs (AMD EPYC 9755).", "single points in HSE06, DD-PBE0, HISS, with the search for lower states, in our DFT code (179 atoms): 36 s on one H100.", "HSE06 relaxation and single point, in our DFT code (179 atoms): 20 s on one H100.", "r²SCAN relaxation and single point, in our DFT code, 4 runs (179 to 180 atoms): 10 to 25 s each on one H200.", "single points in HSE06, DD-PBE0, HISS, with the search for lower states, in our DFT code, 4 runs (179 to 180 atoms): 41 to 127 s each on one H200.", "HSE06 relaxation and single point, in our DFT code, 4 runs (179 to 180 atoms): 18 to 52 s each on one H200.", "the molecule O₂ in each method, in our DFT code (2 atoms): 46 s on one H200.", "r²SCAN force constants by finite differences, in our DFT code (180 atoms): 10 s on one H200.", "single points in r²SCAN, HSE06, DD-PBE0, HISS, with the search for lower states, in our DFT code (180 atoms): 126 s on one H200.", "single points in HSE06, with the search for lower states, in our DFT code (180 atoms): 99 s on one H200."]}